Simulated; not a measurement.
{"formula": "Sr2CuAu4Si3", "space_group": "P-4m2", "property": "orbital make-up of the electronic states", "method": {"name": "r²SCAN, with Löwdin's projections of the states", "program": "our DFT code", "known_error": "In our tests on 61 crystals, our DFT code and VASP agreed within 0.05 eV on a centre and 1 point on a share nine times in ten, but another choice of orbitals often changes a share by 10 to 60% of itself, and typically moves a centre by 0.1 eV, or by 0.3 for an early metal's d and 0.7 for a metal's p."}, "notes": ["Our DFT code projects the states on free atoms' orbitals, made orthogonal by Löwdin's method, and our own script averages over energy, so counts and shares are approximate.", "A shell's centre is the mean energy of the middle 80% of its filled states, over all its element's atoms, and its marks are the means around their 10% and 90% points. Its count includes its share of the bonds, so a formally empty shell has one too.", "Energies are from the Fermi level, and states are counted down to −12 eV, or −17 for Si 3p. A shell may have gaps between its marks, so its centre is a mean and needn't be a level. Weight in a distant band can pull a mark far out, and the centre too.", "Densities of states are of both spins, and are converged to about 5%, except beside narrow peaks and in dips. Those at the Fermi level are averaged over about 0.1 eV, so beside a steep edge they take in its tail.", "The rest of the states lies in shells that aren't named, such as most elements' outer s, or in no orbital, as between the atoms. Most metals' empty p shells aren't projected on, so their neighbours' counts and shares take in part of that weight.", "The empty d shell of Sr is projected on for the shares, and not for the counts.", "The d shell of Sr is wide enough to take in part of the neighbours' states, so its weight at the Fermi level can be too high.", "These states are calculated without spin–orbit coupling, which would split Au 5d."], "structure": {"cell": {"a": 4.423, "c": 10.146}, "sites": [["Sr", "2g", 0, 0.5, 0.2463], ["Cu", "1a", 0, 0, 0], ["Au", "1c", 0.5, 0.5, 0.5], ["Au", "1d", 0, 0, 0.5], ["Au", "2g", 0, 0.5, 0.8751], ["Si", "1b", 0.5, 0.5, 0], ["Si", "2g", 0, 0.5, 0.6317]], "relaxed_in": "r²SCAN", "starting_structure": "a calculated one from the Alexandria database"}, "values": {"filled_shells": {"Cu 3d": {"electrons_per_atom": 9.8, "centre_eV": -2.54, "lower_mark_eV": -4.2, "upper_mark_eV": -1.9}, "Au 5d": {"electrons_per_atom": 9.6, "centre_eV": -5.41, "lower_mark_eV": -6.6, "upper_mark_eV": -3.6}, "Si 3p": {"electrons_per_atom": 3.4, "centre_eV": -3.3, "lower_mark_eV": -6.6, "upper_mark_eV": -0.5}}, "states_at_the_fermi_level_per_eV_per_atom": 0.32, "mean_states_per_eV_per_atom_in_ranges_from_the_fermi_level": {"−1.5 to 0 eV": 0.43, "−0.3 to 0 eV": 0.33, "0 to 0.3 eV": 0.33, "0 to 1.5 eV": 0.32}, "shares_at_the_fermi_level_percent": {"Si 3p": 43, "Sr 4d": 22, "Au 5d": 14, "Cu 3d": 2, "the rest": 19}, "states_at_the_fermi_level_per_eV_per_atom_of_its_element": {"Sr 4d": 0.35, "Cu 3d": 0.079, "Au 5d": 0.11, "Si 3p": 0.47}}, "ground_state": {"method": "r²SCAN", "program": "our DFT code", "energy_above_hull_meV_per_atom": 47, "magnetic_order": "none"}, "notes_on_the_results": {"notes": ["Within 1.5 eV of the Fermi level the density of states, per eV and atom and averaged over about 0.1 eV, is highest (0.51) at the lower end of that range. Within 1.5 eV of the Fermi level it is lowest (0.27) at the upper end of that range."]}, "run_times": {"this_property": ["Our DFT code, r²SCAN single point with density of states, 2 runs (10 atoms, 256 k-points, 1,575-point k-mesh for the density of states): 32 to 34 s each on 16 vCPUs (AMD EPYC).", "Of these, the runs added for the analysis of the shells (methods run: r²SCAN) used 8.5 vCPU-minutes.", "Of these, the runs added for the analysis of the Fermi level (methods run: r²SCAN) used 9.1 vCPU-minutes.", "A calculation may also rest on runs that weren't added for it."]}}